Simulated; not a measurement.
{"formula": "Ca2AuN", "space_group": "Cmcm", "property": "Seebeck coefficient against doping and temperature", "of": {"carriers": "electrons"}, "method": {"name": "Boltzmann equation at a constant relaxation time, on r²SCAN's bands with spin–orbit coupling", "program": "The DFT code and BoltzTraP2 26.3.1", "known_error": "In our tests on six undoped semimetals at 300 K, it had the wrong sign in four, and missed the measured coefficients by 9 to 177 μV/K. In later tests with the DFT code on ScAs and WSi₂, whose bands overlap by over 1 eV, it had the right signs, and missed their small coefficients by up to 7 μV/K. In our tests on 18 doped crystals with gaps under 1 eV in r²SCAN, it missed 76 measured coefficients by 24 μV/K in the median, and nine in ten by under 100. Our checks add no k-points between the lines that a note describes, so a value can occasionally be off by several times what they show, above all where many bands cross near an edge, as in a supercell."}, "notes": ["Each mass is that of one parabolic band with as many electrons and the same conductivity or Seebeck coefficient. Those are of the electrons alone, and count the undoped crystal's own among them.", "While one sign of carrier conducts, the coefficient depends on how the relaxation time changes with energy, and not on its length. The second set of values has scattering in proportion to the density of states, which in doped crystals missed measurements by more, nearly always falling short, and sometimes had the wrong sign. Among undoped semimetals it had the measured sign in CoSi, NbP, NbAs, TaAs and ScAs, but on r²SCAN's bands not in Fe₂VAl.", "Doping only moves the Fermi level in the static crystal's bands, which is crude at 10²¹ per cm³. Phonon drag and polarons are left out, and whether the crystal can be so doped or so heated isn't calculated."], "caution": "Some of these results are doubtful; see the notes after them.", "structure": {"cell": {"a": 3.532, "b": 18.121, "c": 4.915}, "sites": [["Ca", "4c", 0, 0.1044, 0.25], ["Ca", "4c", 0, 0.2838, 0.25], ["Au", "4c", 0, 0.4596, 0.25], ["N", "4c", 0, 0.6933, 0.25]], "relaxed_in": "r²SCAN", "starting_structure": "a measured one from the Crystallography Open Database"}, "values": {"net_doping_per_cm3": [1e+18, 1e+19, 1e+20, 1e+21], "seebeck_coefficient_microvolt_per_K": {"300 K": [22, 19, -19, -21], "600 K": [2, -1, -26, -43], "900 K": [-16, -18, -31, -56]}, "seebeck_coefficient_with_scattering_by_density_of_states_microvolt_per_K": {"300 K": [-44, -45, -47, -16], "600 K": [-35, -35, -37, -22], "900 K": [-35, -36, -37, -26]}, "seebeck_coefficient_by_axis_microvolt_per_K": {"a": {"300 K": [64, 61, -1, -24], "600 K": [13, 10, -26, -49], "900 K": [-23, -25, -41, -62]}, "b": {"300 K": [121, 123, 117, -104], "600 K": [89, 86, 50, -153], "900 K": [24, 21, -14, -164]}, "c": {"300 K": [-36, -37, -36, -5], "600 K": [-19, -20, -28, -17], "900 K": [-3, -4, -11, -29]}}, "conductivity_over_relaxation_time_1e18_per_ohm_m_s": {"300 K": [28, 28, 28, 110], "600 K": [39, 39, 40, 100], "900 K": [51, 51, 53, 96]}, "conductivity_over_relaxation_time_by_axis_1e18_per_ohm_m_s": {"a": {"300 K": [47, 46, 41, 250], "600 K": [74, 74, 74, 230], "900 K": [100, 100, 110, 220]}, "b": {"300 K": [0.68, 0.65, 0.38, 2.1], "600 K": [0.92, 0.9, 0.78, 3.1], "900 K": [1.4, 1.4, 1.4, 4.0]}, "c": {"300 K": [35, 36, 43, 65], "600 K": [44, 44, 46, 66], "900 K": [50, 50, 51, 66]}}, "undoped_seebeck_coefficient_microvolt_per_K": {"300 K": 22, "600 K": 2, "900 K": -16}, "undoped_seebeck_coefficient_with_scattering_by_density_of_states_microvolt_per_K": {"300 K": -44, "600 K": -35, "900 K": -35}, "undoped_seebeck_coefficient_by_axis_microvolt_per_K": {"a": {"300 K": 65, "600 K": 13, "900 K": -23}, "b": {"300 K": 121, "600 K": 89, "900 K": 24}, "c": {"300 K": -36, "600 K": -19, "900 K": -3}}, "undoped_conductivity_over_relaxation_time_1e18_per_ohm_m_s": {"300 K": 28, "600 K": 39, "900 K": 51}, "undoped_conductivity_over_relaxation_time_by_axis_1e18_per_ohm_m_s": {"a": {"300 K": 47, "600 K": 74, "900 K": 100}, "b": {"300 K": 0.69, "600 K": 0.92, "900 K": 1.4}, "c": {"300 K": 35, "600 K": 44, "900 K": 50}}, "undoped_carriers_of_each_sign_per_cm3": {"300 K": 8.4e+19, "600 K": 1.5e+20, "900 K": 2.3e+20}, "fermi_level_above_the_conduction_band_bottom_eV": {"300 K": [0.06, 0.06, 0.09, 0.31], "600 K": [0.07, 0.07, 0.1, 0.31], "900 K": [0.08, 0.08, 0.1, 0.3]}, "conductivity_mass_in_electron_masses": {"300 K": [0.16, 0.16, 0.17, 0.26], "600 K": [0.19, 0.19, 0.19, 0.28], "900 K": [0.22, 0.22, 0.23, 0.3]}, "seebeck_mass_in_electron_masses": {"300 K": [0.77, 0.76, 0.74, 0.69], "600 K": [0.84, 0.84, 0.86, 0.75], "900 K": [0.86, 0.86, 0.86, 0.74]}, "highest_power_factor_over_relaxation_time_1e10_W_per_m_K2_s": {"300 K": 17, "600 K": 31, "900 K": 33}, "doping_at_that_power_factor_per_cm3": {"300 K": 5e+20, "600 K": 5e+20, "900 K": 7e+20}, "seebeck_coefficient_at_that_power_factor_microvolt_per_K": {"300 K": -53, "600 K": -67, "900 K": -65}, "overlap_of_these_bands_eV": 0.09}, "ground_state": {"method": "r²SCAN", "program": "dft", "energy_above_hull_meV_per_atom": 0, "magnetic_order": "none"}, "notes_on_the_results": {"notes": ["The undoped crystal's own electrons and holes change the coefficient by 10 μV/K or more up to 10²⁰ per cm³ at 300 K, up to 10²⁰ at 600 K and up to 10²¹ at 900 K, and the second set's often at heavier doping and lower temperature too. Those values, of which some even have their sign reversed, hang on the overlap, and on giving electrons and holes the same relaxation time. r²SCAN can close a real gap. HSE06 gives these bands no gap.", "The bands have an overlap of 0.09 eV, against an overlap of 0.18 eV without spin–orbit coupling. A narrow gap or an overlap can change much with the method, and these results with it.", "Within 0.3 eV of their bottom, the conduction bands have minima at a point near k = (0.49, 0.01, 0.28) (2 valleys), at a point near k = (0.41, 1, 0) (2 valleys, 0.20 eV higher) and at a point near k = (0, 1, 0.25) (2 valleys, 0.28 eV higher). Here k is in the reciprocal axes of the conventional cell. Valleys with a barrier of under 15 meV between them count as one. Where two bands cross, the interpolation can make the crossing look like a valley.", "The sums count the calculated bands' states within 1.2 eV of the band edges, with BoltzTraP2's limit on the Fermi function's argument (fd._FD_XMAX) set to 60. For the second set, our script finds the mean squared velocity at each energy in bins of 0.005 meV, on up to eight randomly shifted k-meshes.", "BoltzTraP2 interpolated the bands from 1,186 k-points that symmetry leaves distinct, and misses further points near the edges by about 3 meV. The crystal's lattice planes lie up to 9.1 Å apart, so each k-point near a band edge was put on a line of 16 across the zone, at right angles to those planes. As a check, the sums were repeated with lines of half as many, and with a Fourier series that is smoother from one line to the next, and on a coarser mesh of the interpolated bands, each time with other random shifts. That changes the given tables of Seebeck coefficients and conductivities by 3% or less, with a coefficient's size taken as at least 86 μV/K and at most 500.", "If the real crystal has a gap, even HSE06 may leave it too narrow or closed, since the structure was relaxed without one, which can move the bonds that set it.", "The undoped values hang on the overlap, and the coefficient above all on the assumption that electrons and holes have the same relaxation time. At 300 and 600 K the two sets disagree even in its sign, so the bands alone don't settle it.", "The values without an axis are for grains of all orientations side by side. It can conduct under 5% as well along b as it does at best, so the coefficient there is of little use, and a few carriers of the other sign can set it.", "The highest power factor is sought among the dopings of 10¹⁷ to 10²¹ per cm³ that give the coefficient the carriers' own sign, and leave the Fermi level within 0.5 eV of the overlap. At 300, 600 and 900 K its coefficient is under 100 μV/K in size, so the carriers' own conduction of heat would leave a poor thermoelectric.", "The remaining notes are on the crystal's structure and ground state.", "The ground state's bands, in r²SCAN, touch or overlap only slightly, and that functional can close a real gap."]}, "run_times": {"this_property": ["r²SCAN+SOC single point with band energies, 4 runs (8 atoms, 120 k-points): from 17 s (bands at 62 k-points) to 57 s (bands at 274 k-points) on 16 vCPUs (AMD EPYC), summing to 2.2 min.", "r²SCAN+SOC single point with band energies, 2 runs (8 atoms, 120 k-points): 86 s (bands at 243 k-points) and 1.7 min (bands at 244 k-points) on 4 vCPUs (Intel Xeon).", "BoltzTraP2, band interpolation and Boltzmann transport, 4 runs (8 atoms, 7 bands): from 54 s to 95 s (both of those: 1,186 irreducible k-points) on 4 vCPUs (AMD EPYC), summing to 5.2 min.", "BoltzTraP2, band interpolation and search for valleys (8 atoms, 7 bands, 705 irreducible k-points): 28 s on 4 vCPUs (AMD EPYC).", "Together these used 71 vCPU-minutes."]}}